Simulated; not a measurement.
{"formula": "PbSnCl4", "space_group": "P2_1/c", "property": "refractive index and optical absorption", "method": {"name": "r²SCAN with spin–orbit coupling, by independent particles, with the shift that would give HSE06's gap without the coupling, and without excitons, local fields or phonons", "program": "dft", "known_error": "In our tests it missed 15 measured gaps of compounds of Tl, Pb or Bi by 0.4 eV on average, mostly too low, and eight refractive indices were 4% too high."}, "notes": ["Each transition is smeared by 0.1 eV, which limits how well an onset is placed.", "In our tests on five halides of Tl or Pb, HSE06's gap with the coupling was 0.4 to 1.0 eV narrower than the measured one.", "The remaining notes are on the crystal's structure and ground state.", "Without spin–orbit coupling, the gap in r²SCAN+rVV10 of a halide of Tl or Pb is typically about 10% too narrow.", "With spin–orbit coupling a gap in r²SCAN+rVV10 is usually too narrow, so it needn't be nearer the real one than the gap without."], "values": {"refractive_index_at_long_wavelengths": 2.19, "electronic_permittivity": 4.8, "refractive_index_at_589_nm": 2.32, "birefringence_at_long_wavelengths": 0.003, "birefringence_at_589_nm": 0.007, "abbe_number": null, "onset_of_direct_absorption_at_1_per_μm_eV": 2.9, "onset_above_band_gap_eV": 0.28, "onset_of_direct_absorption_at_10_per_μm_eV": 3.5, "direct_absorption_at_589_nm_per_μm": 0, "efficiency_of_an_ideal_solar_cell_0.5_μm_thick_by_direct_absorption_percent": 6.9}, "structure": {"cell": {"a": 7.009, "b": 7.014, "c": 7.012, "beta": 90.29}, "sites": [["Pb", "2a", 0, 0, 0], ["Sn", "2d", 0.5, 0, 0.5], ["Cl", "4e", 0.1577, 0.1519, 0.3497], ["Cl", "4e", 0.3469, 0.6589, 0.3395]], "relaxed_in": "r²SCAN+rVV10", "starting_structure": "a calculated one from the Alexandria database"}, "ground_state": {"method": "r²SCAN+rVV10", "program": "dft", "energy_above_hull_meV_per_atom": 56, "magnetic_order": "none"}, "notes_on_the_results": {"notes": ["Every transition is moved up by 0.46 eV, which without the coupling would make the least direct gap 3.41 eV, as in HSE06. The coupling narrows r²SCAN's least direct gap by 0.80 eV, to 2.15 eV, which the shift makes 2.61 eV. The band gap is taken as 2.61 eV too, since the change in r²SCAN's would leave the one in HSE06 at 2.65 eV, above that direct gap.", "Some polarisation reaches 1 per μm at 2.71 eV, and at 2.98 eV all of them do, a spread of 0.27 eV. The first polarisation lies nearly perpendicular to the bc plane and the last along c, 86° apart.", "Up to 10 eV, the mean ε₂, smoothed by 0.1 eV, has peaks of 5.1 at 4.6 eV and 7.0 at 6.3 eV.", "The mean index rises by 0.1304 from 656 to 486 nm, for an Abbe number of 10.2, which doesn't count, since the crystal absorbs at or near those wavelengths.", "Sunlight (AM1.5G) offers 4.9 mA/cm² above the band gap of 2.61 eV, of which a film 500 nm thick on a mirror, with no reflection at its front, absorbs 3.3. With only the radiative loss of a perfect absorber with that gap, a film's efficiency would be 6.9%.", "Without the coupling, by the same functional and shift, absorption would reach 1 per μm at 3.46 eV, which is 0.08 eV above its band gap of 3.38 eV; the spread between polarisations would be 0.32 eV; the index at 589 nm would be 2.26; the Abbe number would be 14.1; a film's efficiency would be 1.4%."]}, "run_times": {"this_property": ["r²SCAN single point, 2 runs (12 atoms): 5 s (36 k-points) and 12 s (108 k-points) on 4 vCPUs (AMD EPYC).", "r²SCAN single point with band energies (12 atoms, 36 k-points, bands at 85 k-points): 10 s on 16 vCPUs (Intel Xeon).", "r²SCAN single point with band energies (12 atoms, 36 k-points, bands at 10 k-points): 10 s on 4 vCPUs (Intel Xeon).", "HSE06 single point with band energies (12 atoms, 36 k-points, bands at 4 k-points): 26 s on 16 vCPUs (Intel Xeon).", "r²SCAN+SOC single point with band energies (12 atoms, 36 k-points, with a search for the band edges over many further k-points): 14 s on 16 vCPUs (Intel Xeon).", "r²SCAN+SOC single point with independent-particle optics (12 atoms, 36 k-points, 972-point k-mesh for the optics, 236 bands): 7.0 min on 16 vCPUs (Intel Xeon).", "r²SCAN single point with independent-particle optics (12 atoms, 36 k-points, 972-point k-mesh for the optics, 118 bands): 56 s on 16 vCPUs (Intel Xeon).", "r²SCAN single point with independent-particle optics (12 atoms, 48 k-points, 118 bands, k·p interpolation between the k-points): 31 s on 4 vCPUs (AMD EPYC).", "Together these used 2.4 vCPU-hours."]}}